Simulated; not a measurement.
{"formula": "Cu2CoSeO6", "space_group": "C2/c", "property": "orbital make-up of the electronic states", "method": {"name": "r²SCAN+U (U = 3 eV on Cu and 2.3 eV on Co), with Löwdin's projections of the states", "program": "our DFT code", "known_error": "In our tests on eleven compounds of Cr to Ni, VASP's U, which acts on other orbitals than our DFT code's, gave the d states 1 to 9 points more of the valence edge, in one made the lowest empty state another band's, and moved the d states' centre up by up to 0.4 eV and the anion's p down by up to 0.6 in the five where those were compared, while another choice of orbitals often changes a share by 10 to 60% of itself."}, "notes": ["Our DFT code projects the states on free atoms' orbitals, made orthogonal by Löwdin's method, and our own script averages over energy, so counts and shares are approximate.", "A shell's centre is the mean energy of the middle 80% of its filled states, over all its element's atoms, and its marks are the means around their 10% and 90% points. Its count includes its share of the bonds, so a formally empty shell has one too.", "What a shell has below the lowest energy that is counted, as in the 2s bands of N, O and F, is left out, so its count can be short.", "Energies are from the valence-band top, and states are counted down to −12 eV. A shell may have gaps between its marks, so its centre is a mean and needn't be a level. Weight in a distant band can pull a mark far out, and the centre too.", "The U lowers the filled states of the shell that it acts on and raises the empty ones, so these figures depend on its size.", "The shares of the highest filled and the lowest empty state are means over any states that are degenerate with them. Those within 0.3 eV can differ, since a flatter band nearby can outweigh that state.", "The rest of the states lies in shells that aren't named, such as most elements' outer s, or in no orbital, as between the atoms. Most metals' empty p shells aren't projected on, so their neighbours' counts and shares take in part of that weight.", "These states are calculated without spin–orbit coupling, which would split Se 4p.", "The remaining notes are on the crystal's structure and ground state.", "In our tests on ten oxides and oxychlorides of divalent Cu, the gap in r²SCAN with a U missed measured ones by 0.4 eV on average, and was from 1.0 too narrow to 0.4 too wide.", "r²SCAN+U can choose the wrong magnetic order, or give one to a crystal that really has none.", "Where Cu is beyond divalent, the gap and the moments can be false: r²SCAN with a U gave both to LaCuO₃, whose films are paramagnetic metals (Wang et al., arXiv:2504.07369, 2025)."], "caution": "The crystal's structure or ground state is in some doubt; see the notes after the results.", "structure": {"cell": {"a": 9.682, "b": 8.629, "c": 5.039, "beta": 82.48}, "sites": [["Cu", "8f", 0.2271, 0.1438, 0.2462], ["Co", "4e", 0, 0.4165, 0.25], ["Se", "4e", 0, 0.7773, 0.25], ["O", "8f", 0.1164, 0.2624, 0.0103], ["O", "8f", 0.108, 0.3933, 0.578], ["O", "8f", 0.1093, 0.0929, 0.576]], "relaxed_in": "r²SCAN+U (U = 3 eV on Cu and 2.3 eV on Co)", "starting_structure": "a calculated one from the Alexandria database"}, "values": {"filled_shells": {"Cu 3d": {"electrons_per_atom": 9.2, "centre_eV": -3.76, "lower_mark_eV": -5.8, "upper_mark_eV": -2.0}, "Co 3d": {"electrons_per_atom": 7.2, "centre_eV": -2.71, "lower_mark_eV": -5.7, "upper_mark_eV": -0.5}, "Se 4p": {"electrons_per_atom": 1.5, "centre_eV": -7.07, "lower_mark_eV": -8.0, "upper_mark_eV": -3.7}, "O 2p": {"electrons_per_atom": 4.9, "centre_eV": -3.64, "lower_mark_eV": -7.1, "upper_mark_eV": -1.0}}, "shares_within_0.3_eV_of_the_valence_band_top_percent": {"O 2p": 60, "Co 3d": 33, "Cu 3d": 5, "the rest": 2}, "shares_within_0.3_eV_of_the_conduction_band_bottom_percent": {"Cu 3d": 60, "O 2p": 30, "Co 3d": 3, "Se 4p": 1, "the rest": 7}, "shares_of_the_highest_filled_state_percent": {"O 2p": 60, "Co 3d": 31, "Cu 3d": 7, "the rest": 1}, "shares_of_the_lowest_empty_state_percent": {"Cu 3d": 59, "O 2p": 29, "Co 3d": 2, "the rest": 9}}, "ground_state": {"method": "r²SCAN+U", "program": "our DFT code", "energy_above_hull_meV_per_atom": 133, "magnetic_order": "antiferromagnetic"}, "notes_on_the_results": {"notes": ["The remaining notes are on the crystal's structure and ground state.", "The crystal's relaxation moved far from the starting structure.", "The electrons with a U may settle in several states, and this is the lowest that a search found in this cell."]}, "run_times": {"this_property": ["Our DFT code, r²SCAN+U single point with density of states (20 atoms, 80 k-points, 891-point k-mesh for the density of states, spin-polarised): 2.9 min on 16 vCPUs (AMD EPYC)."]}}